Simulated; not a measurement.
{"formula": "SrTiO3", "space_group": "I4/mcm", "property": "quasiparticle band gap", "method": {"name": "G₀W₀ from r²SCAN with the DFT code's correction for the incomplete basis, without phonons or spin–orbit coupling, but for the values that name the coupling", "program": "The DFT code, with the basis correction from", "known_error": "In our tests on 28 compounds of Ti, V or Cr, G₀W₀ from r²SCAN with the basis correction and the self-energy's diagonal alone missed 9 measured band gaps by 0.3 eV on average (by 6% in the median) and by 0.9 at worst, and was too wide in 7 and too narrow in 2. It lay from 0.27 eV below to 2.61 eV above the 19 measured optical gaps, which excitons can lower, and differed from them by 32% in the median. Spin–orbit coupling was included in 24 of those tests."}, "notes": ["For the gap with spin–orbit coupling, each band edge is moved as the coupling moves it in r²SCAN.", "Excitons absorb light below this gap: by some tens of meV in a covalent semiconductor, by up to several tenths of an eV in an oxide, and by 1 to 4 eV where molecular ions or separate groups, such as NO₂⁻ or VO₄³⁻, hold them.", "Coordinates of k are in the reciprocal axes of the conventional cell."], "caution": "Some of these results are doubtful; see the notes after them.", "values": {"band_gap_eV": 3.5, "gap_type": "direct, or nearly so", "valence_top_at": "Γ", "conduction_bottom_at": "Γ", "least_direct_gap_eV": 3.5, "numerical_error_eV": 0.25, "quasiparticle_weight_at_valence_top": 0.74, "quasiparticle_weight_at_conduction_bottom": 0.75, "gap_between_the_same_states_in_r²SCAN_eV": 2.31, "gap_between_the_same_states_with_bare_exchange_eV": 14.4, "band_gap_with_spin_orbit_eV": 3.48, "least_direct_gap_with_spin_orbit_eV": 3.48}, "measured": ["The measured band gap is 3.25 eV, at an unstated temperature, for the crystal whose published structure has space group Pm-3m (quoted by Ricca and Aschauer, arXiv:2202.01073, 2022).", "The measured least direct gap is 3.77 eV, at 300 K, by spectroscopic ellipsometry, on a single crystal, for the crystal whose published structure has space group Pm-3m (Rössle et al., arXiv:1309.1245, 2013).", "A measured gap includes the effects of vibrations and of spin–orbit coupling, which usually narrow it, and an optical one is lower again by the exciton's binding. Where the gap is indirect, a value that isn't said to be direct or indirect may be the lowest direct gap.", "Measured: band gap 3.22 eV (perovskite, single crystal, 8 K, photoluminescence).", "Measured: band gap 3.26 eV (perovskite, single crystal, 3 K, optical absorption).", "Measured: band gap 3.2 eV (single crystal, 4.2 K, spectroscopic ellipsometry)."], "structure": {"cell": {"a": 5.518, "c": 7.827}, "sites": [["Sr", "4b", 0, 0.5, 0.25], ["Ti", "4c", 0, 0, 0], ["O", "4a", 0, 0, 0.25], ["O", "8h", 0.2333, 0.7333, 0]], "relaxed_in": "r²SCAN", "starting_structure": "a calculated one from the Materials Project"}, "ground_state": {"method": "r²SCAN", "program": "dft", "energy_above_hull_meV_per_atom": 0, "band_gap_eV": 2.31, "magnetic_order": "none"}, "notes_on_the_results": {"notes": ["Other k-points, in another valley or along a flat band, lie so near an edge in energy that whether the gap is direct is too close to tell. Taken at face value, the valence band is 0.01 eV lower at a point near k = (0.17, 0.17, 0) than at Γ.", "On 64 k-points, with the screening and the empty bands cut off at 100 eV, G₀W₀'s gap is an unconverged 3.49 eV between the final edge states. Extrapolating the mesh, from 16 and 64 points, changes that by +0.02 eV. The DFT code's own correction for the incomplete basis, taken from two further runs on that finer mesh, one without it and one with it and with the program's own choice of bands and screening cutoff, changes it by −0.02 eV. The numerical error is about ±0.25 eV, mostly from the basis. The basis's share of that error isn't measured for this crystal, but is taken as 40% of the correction, and at least 0.25 eV.", "The compact d levels of Ti converge very slowly with the basis in GW, so where they form a band edge, the gap rests on the DFT code's correction for that basis, and may be off by a few tenths of an eV. Its accuracy isn't established for Ti, where the error may be larger.", "Spin–orbit coupling changes r²SCAN's gap by under 0.02 eV.", "As is usual, this G₀W₀ takes only the self-energy's diagonal, and linearises the quasiparticle equation. The weights Z are from the runs without the basis correction.", "The DFT code gives the quasiparticle levels and their correction for the basis, and our own scripts extrapolate them in k-points and interpolate them onto a denser mesh of k-points."]}, "run_times": {"this_property": ["G₀W₀@r²SCAN quasiparticle energies with their ground state, 2 runs (10 atoms, 311 bands, 100 eV screening cutoff): 10 s (16 k-points) and 26 s (4×4×4 k-mesh) on 4 vCPUs (AMD EPYC).", "r²SCAN single point with band energies (10 atoms, 75 k-points, bands at 6 k-points): 6 s on 4 vCPUs (AMD EPYC).", "G₀W₀@r²SCAN quasiparticle energies without the basis correction, with their ground state (10 atoms, 4×4×4 k-mesh, 311 bands, 100 eV screening cutoff): 32 s on 4 vCPUs (Intel Xeon).", "G₀W₀@r²SCAN quasiparticle energies with the basis correction, with their ground state (10 atoms, 4×4×4 k-mesh, 227 bands, 100 eV screening cutoff): 30 s on 4 vCPUs (Intel Xeon).", "r²SCAN+SOC single point with band energies (10 atoms, 75 k-points, with a search for the band edges over many further k-points): 11 s on 16 vCPUs (AMD EPYC).", "Together these used 9.9 vCPU-minutes."]}}